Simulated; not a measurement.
{"formula": "Eu2In", "space_group": "Pnma", "property": "surface energy and work function", "of": {"face": "(1 0 0)", "termination": "Eu, with Eu at 1.54 Å beneath it as cut"}, "method": {"name": "r²SCAN on a slab", "program": "dft", "known_error": "In our r²SCAN tests on four faces of Fe and Ni, work functions were 0.25 to 1.0 eV too low, and Fe's mean surface energy matched measurement; other magnets' are untested."}, "notes": ["The slab was started in the crystal's magnetic order, and no other was tried at the face.", "The surface stress is rough: in our test on one face of a metal, it went from 0.8 to 1.9 N/m with the mesh and the thickness.", "The moments are sizes, for each element's outermost atoms, however deep those lie. Each is within a sphere whose radius is about 0.4 of its atom's shortest bond, so a change in that bond at the face changes the value by that alone.", "The cut isn't flat, but goes round some atoms.", "The cut breaks 17.8 Eu–In (3.36 to 3.90 Å) and 14.3 Eu–Eu (3.69 to 3.96 Å) bonds per nm², for the two new faces together.", "The slab is bare and stoichiometric. A learned potential (PET-OMat) chose its cut and starting positions, from which r²SCAN relaxed it. A reconstruction may have been missed, and no other thickness was tried.", "The remaining notes are on the crystal's structure and ground state.", "r²SCAN puts Eu's filled 4f levels too high, which narrows the gap of a compound of divalent Eu or closes it, and its volume can be 5% too small.", "r²SCAN can choose the wrong magnetic order in a metal."], "caution": "The crystal's structure or ground state is in some doubt; see the notes after the results.", "structure": {"cell": {"a": 7.241, "b": 5.487, "c": 10.211}, "sites": [["Eu", "4c", 0.0239, 0.25, 0.2067], ["Eu", "4c", 0.1886, 0.25, 0.577], ["In", "4c", 0.2263, 0.25, 0.9004]], "relaxed_in": "r²SCAN", "starting_structure": "a measured one from the Crystallography Open Database", "slab": {"atoms": 24, "thickness_A": 14.5, "surface_cell": {"a": 5.49, "b": 10.21, "gamma": 90.0}}}, "values": {"surface_energy_J_per_m2": 0.7, "work_function_eV": 2.43, "tensile_surface_stress_averaged_over_directions_N_per_m": 0.3, "outer_atoms_move_out_from_slab_middle_A": {"Eu": -0.03}, "moment_within_spheres_of_topmost_atoms_μB": {"Eu": 7.09}, "their_moment_within_spheres_in_the_crystal_μB": {"Eu": 7.02}}, "ground_state": {"method": "r²SCAN", "program": "dft", "energy_above_hull_meV_per_atom": 0, "magnetic_order": "antiferromagnetic"}, "notes_on_the_results": {"notes": ["Another cut of this face gives 0.63 J/m², as the mean of its two sides.", "The remaining notes are on the crystal's structure and ground state.", "Its volume ends 5% smaller than in the measured structure from which it began, which is beyond the usual error.", "Learned potentials relaxed some other structures of this formula and put them higher, and DFT didn't calculate them, so one may still be lower."]}, "run_times": {"this_property": ["The learned potential PET-OMat, first guess at the structure, which DFT may not use (12 atoms): 13 s on 4 vCPUs (AMD EPYC).", "The learned potential PET-OMat, screening and relaxations of candidate slabs, 4 runs (at most 96 atoms): from 31 s (1 face) to 4.8 min (14 faces) on 16 vCPUs (AMD EPYC), summing to 7.6 min.", "r²SCAN relaxation in a fixed cell, 5 runs (24 atoms, spin-polarised, cell with vacuum): from 2.2 min (35 k-points, 5 steps) to 4.6 min (28 k-points, 8 steps) on 16 vCPUs (AMD EPYC), summing to 15 min.", "r²SCAN single point, 8 runs (spin-polarised): from 89 s (12 atoms, 540 k-points) to 3.6 min (24 atoms, 50 k-points, cell with vacuum) on 16 vCPUs (AMD EPYC), summing to 20 min.", "Together these used 12 vCPU-hours.", "These runs were for 5 cuts of its faces together."]}}